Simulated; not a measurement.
{"formula": "Y2Ag2SeS3", "space_group": "Cm", "property": "Pockels effect", "method": {"name": "r²SCAN perturbation theory for χ⁽²⁾, the Raman tensors, the Born charges and the vibrations at Γ, in a clamped cell at 0 K and at low optical frequency", "program": "The DFT code, with our own scripts for combining those by Veithen, Gonze and Ghosez's formula", "known_error": "In our tests on three crystals whose gaps in r²SCAN are under 1.5 eV, CdSe's r was 0.9 times the measured one, GaAs's 1.4 times, and CuCl's had the wrong sign."}, "notes": ["r is in Voigt's notation, with x, y and z along a, b and c. Symmetry gives the entries that aren't listed, and all change sign in the inverted crystal.", "Each largest value is over all polarisations of the light and directions of the field. The field's sense, which isn't given, is the one that makes r positive, and its parts' signs follow that.", "A field E changes the refractive index n by −n³rE/2.", "The electrons' and the ions' parts are given for the six largest entries only.", "The remaining notes are on the crystal's structure and ground state.", "r²SCAN puts Cu's and Ag's filled d levels too high, so such a compound's gap is typically 0.6 to 1.1 eV too narrow, and can close."], "structure": {"cell": {"a": 9.465, "b": 9.226, "c": 4.135, "beta": 90.85}, "sites": [["Ag", "4b", 0, 0.2493, 0], ["Y", "2a", 0.2401, 0, 0.7917], ["Y", "2a", 0.7544, 0, 0.2519], ["Se", "2a", 0.4501, 0, 0.3001], ["S", "2a", 0.0468, 0, 0.2802], ["S", "4b", 0.2482, 0.3004, 0.7555]], "relaxed_in": "r²SCAN", "starting_structure": "a calculated one from the Open Quantum Materials Database"}, "values": {"largest_r_pm_per_V": 2.24, "largest_n3r_pm_per_V": 40.8, "largest_n3r_over_the_permittivity_along_the_field_pm_per_V": 2.45, "of_the_largest_r": {"light_polarised": "at θ = 26° from z and φ = 180° from x", "field": "at θ = 18° from z and φ = 180° from x", "electrons_part_pm_per_V": 0.98, "ions_part_pm_per_V": 1.26, "clamped_permittivity_along_the_field": 16.6, "vibrations_that_give_most": [{"frequency_cm-1": 164, "part_pm_per_V": 1.39, "kinetic_energy": "53% on Y and 32% on Se"}, {"frequency_cm-1": 201, "part_pm_per_V": -1.03, "kinetic_energy": "71% on S and 21% on Y"}, {"frequency_cm-1": 146, "part_pm_per_V": 0.72, "kinetic_energy": "52% on Se and 44% on Y"}]}, "r_pm_per_V": {"r33": 1.81, "r51": 0.82, "r11": 0.8, "r13": 0.73, "r53": -0.67, "r42": -0.61, "r31": -0.26, "r62": 0.25, "r23": -0.12, "r21": -0.03}, "electrons_parts_pm_per_V": {"r33": 0.74, "r51": -0.11, "r11": 0.37, "r13": -0.11, "r53": -0.47, "r42": 0.19}, "ions_parts_pm_per_V": {"r33": 1.07, "r51": 0.93, "r11": 0.43, "r13": 0.84, "r53": -0.2, "r42": -0.8}, "refractive_indices_for_light_polarised": {"at θ = 3° from z and φ = 0° from x": 2.597, "along b": 2.706, "at θ = 87° from z and φ = 180° from x": 2.731}}, "ground_state": {"method": "r²SCAN", "program": "dft", "energy_above_hull_meV_per_atom": 27, "magnetic_order": "none"}, "notes_on_the_results": {"notes": ["The electrons' response keeps r²SCAN's own gap, which is about 1.5 eV on its k-mesh, though a mesh can miss the band edges. The cell is clamped, as above its acoustic resonances, so the part that a piezoelectric strain adds is left out.", "The product n³r is largest for about the same light and field as r.", "The ratio of n³r to the clamped permittivity along the field is largest for about the same light and field as r."]}, "run_times": {"this_property": ["r²SCAN DFPT Raman tensors and χ⁽²⁾ with their ground state (8 atoms, 96 k-points, 324-point k-mesh for the density and further k-points of its own for the field's response): 28 min on 16 vCPUs (Intel Xeon).", "r²SCAN DFPT Γ-point phonons, permittivity and Born charges with their ground state (8 atoms, 128 k-points, further k-points of its own for the field's response): 38 s on 16 vCPUs (AMD EPYC).", "Together these used 7.7 vCPU-hours."]}}